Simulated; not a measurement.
{"formula": "Sr2Hf3O8", "space_group": "C2/m", "property": "point defect", "of": {"defect": "Li on Sr's site"}, "method": {"name": "DD-RSH-CAM supercell at one k-point, with the atoms held where r²SCAN left them after a search in PBEsol, and corrected for its size", "program": "VASP 6.6.1, with our DFT code for the band gap and the permittivities, and pydefect 0.10.1 for the correction", "known_error": "Four deep acceptors' levels were 0.4 to 1.2 eV deeper than measured."}, "notes": ["Charges from +3 to −1 were calculated, in a supercell of 65 atoms whose images lie 9.9 Å apart. There, at one mean-value k-point, away from Γ, VASP relaxed 14 defect structures with PBEsol, and then, with r²SCAN, the best at each charge that the defect held. A relaxation stops, often at its first step in the second functional, once it is predicted to gain under 4 meV more in the first or 8 meV in the second, and that gain is counted. One that runs out of steps may have up to 50 meV left. The size correction (after Kumagai and Oba) uses a static permittivity of 9.4 to 17.6 by axis.", "VASP then ran DD-RSH-CAM on three of the defect's structures and on the perfect cell, with the atoms held. Those are the states that were stable in r²SCAN or might become so, and the hybrid hasn't tested any other charge. The valence-band top is the perfect cell's highest level, moved by r²SCAN's step from its k-point to the true top, and the gap of 7.6 eV is DD-RSH-CAM's by our DFT code. These values leave out spin–orbit coupling, which hardly changes the ground state's gap. DD-RSH-CAM's share of exact exchange falls from 100% at short range to 28% at long range, which is the inverse of the crystal's electronic permittivity, and is half way between at 0.3 Å. Where a band edge is made of d levels whose shell isn't full, DD-RSH-CAM's gap can be far too wide: by 1 to 3 eV in the monoxides from MnO to NiO (Liu et al., 2020, J. Phys.: Condens. Matter 32, 015502). In our tests it is 0.7 eV too wide in TiO₂, whose shell is empty, and in LiCoO₂, whose cobalt has no moment, it is 6.5 eV where HSE06 gives 4.2.", "This Li has no valence electron left to give once the defect's charge is −1, so at +1 the further holes are on the host's atoms. Only the nearest neighbours are listed, so longer bonds may be left out.", "The remaining notes are on the crystal's structure and ground state.", "The gap in r²SCAN is typically 20 to 30% too narrow, by our tests."], "caution": "Some of these results are doubtful; see the notes after them.", "structure": {"cell": {"a": 11.859, "b": 6.515, "c": 5.451, "beta": 110.71}, "sites": [["Sr", "4i", 0.2798, 0, 0.8409], ["Hf", "2a", 0, 0, 0], ["Hf", "4h", 0, 0.2629, 0.5], ["O", "4i", 0.0961, 0, 0.4071], ["O", "4i", 0.3969, 0, 0.5445], ["O", "8j", 0.1027, 0.2169, 0.8912]], "relaxed_in": "r²SCAN", "starting_structure": "a calculated one from the Alexandria database"}, "values": {"host_band_gap_eV": 7.64, "stable_charges": [1, 0, -1], "transition_levels": [{"charges": "+1/0", "above_valence_band_eV": 1.8, "below_conduction_band_eV": 5.84}, {"charges": "0/-1", "above_valence_band_eV": 2.24, "below_conduction_band_eV": 5.39}]}, "ground_state": {"method": "r²SCAN", "program": "our DFT code", "energy_above_hull_meV_per_atom": 69, "magnetic_order": "none"}, "notes_on_the_results": {"notes": ["As the Fermi level rises through the gap, the defect's charge goes from +1 to 0, then −1. (+1/0) lies 1.80 eV above the valence-band top and 5.84 eV below the conduction-band bottom. (0/−1) lies 2.24 eV above the valence-band top and 5.39 eV below the conduction-band bottom.", "Counting from the valence-band top, the study from r²SCAN's energies, in HSE06's gap of 6.0 eV, has (+1/0) unsettled at 0.22 eV; (0/−1) at 1.27 eV. That puts (0/−1) 4.69 eV below HSE06's conduction-band bottom. That study's energy at a charge of 0 isn't plain r²SCAN's, whose self-interaction tends to spread a carrier. The trapped hole's energy is taken from its orbital, as calculated in the same structure without that carrier.", "At a charge of −1, it has 3 O at 2.00 to 2.03 Å, where Sr had 6 O at 2.46 to 2.63 Å (of which 3 O are now 3.52 to 3.67 Å away), and lies 1.0 Å off the site. At a charge of 0, with one unpaired electron and 81% of the atoms' spin on one O, it has 3 O at 1.99 to 2.05 Å, where Sr had 6 O at 2.46 to 2.63 Å (of which 3 O are now 3.52 to 3.61 Å away), and lies 1.0 Å off the site. At a charge of +1, it has 3 O at 1.90 to 2.33 Å, where Sr had 6 O at 2.46 to 2.63 Å (of which 3 O are now 3.24 to 3.60 Å away), and lies 0.8 Å off the site, and one O atom has moved 1.4 Å off its site, and two O have formed a bond of 1.51 Å.", "At a charge of +1, DD-RSH-CAM leaves a force of 1.0 eV/Å, net of any in the perfect cell, on an atom, so that state might gain up to some tenths of an eV by relaxing. With self-interaction taken out, the study in r²SCAN traps a hole 1.27 eV from the valence-band top, at a charge of 0. Methods can differ by half an eV or more on such a carrier, even on one structure.", "In the study in r²SCAN, the last hole at a charge of +1 is bound hardly more deeply, if at all, than one that traps itself in the perfect crystal, which gains 0.79 eV with its self-interaction avoided. So it may belong or pass to the host, and that charge may not be stable."]}, "run_times": {"this_property": ["Our DFT code, r²SCAN DFPT permittivity and Born charges with their ground state (13 atoms, 48 k-points, further k-points of its own for the field's response): 15 s on 16 vCPUs (AMD EPYC).", "Our DFT code, RPA@r²SCAN dielectric matrix at one q-point with its ground state (13 atoms, 4 k-points, 822 empty bands, 150 eV screening cutoff): 10 s on 16 vCPUs (AMD EPYC).", "Our DFT code, DD-RSH-CAM single point (13 atoms, 30 k-points): 28 s on 16 vCPUs (AMD EPYC).", "Our DFT code, DD-RSH-CAM's screened stand-in single point with band energies (13 atoms, 30 k-points, bands at 5 k-points): 79 s on 16 vCPUs (AMD EPYC).", "Our DFT code, r²SCAN single point (13 atoms, 48 k-points): 8 s on 4 vCPUs (Intel Xeon 6975P-C).", "Our DFT code, HSE06 single point with band energies (13 atoms, 30 k-points, bands at 5 k-points): 40 s on 16 vCPUs (AMD EPYC).", "Our DFT code, r²SCAN single point with band energies (13 atoms, 135 k-points, bands at 4 k-points): 20 s on 4 vCPUs (Intel Xeon 6975P-C).", "Our DFT code, r²SCAN DFPT Γ-point phonons, permittivity and Born charges with their ground state (13 atoms, 48 k-points, further k-points of its own for the field's response): 5 s on one H100 GPU.", "pydefect, finite-size charge corrections, 24 runs: 2 to 3 s each on 4 vCPUs (AMD EPYC), summing to 65 s.", "Its runs, timed or not, include those on the perfect crystal, and the semilocal search for the defect's structures."]}}